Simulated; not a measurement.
{"formula": "Na5H29I2O24", "space_group": "P-1", "property": "one free layer's structure and bands, and the energy to peel it off the crystal", "method": {"name": "r²SCAN+rVV10, with HSE06 for the gap that is marked so", "program": "dft", "known_error": "In our tests its exfoliation energies lay within the wide scatter of measurements for three crystals and 35% under the one measurement for a fourth, the gaps of 11 monolayers were on average a fifth narrower than tunnelling spectra give on a substrate (which itself narrows them), and the ionisation energies of three dichalcogenides were within 0.15 eV of the usual values on a substrate, so that with the narrow gaps their affinities came out 0.4 to 0.6 eV too large, while wide-gap BN's ionisation energy was 1.5 eV too small. Those tests were all without HSE06."}, "notes": ["Energies are for each Å² that the layer has in the crystal.", "The layers touch through hydrogen atoms and may be held by hydrogen bonds, which hold none of the crystals in our tests.", "Here k is in the reciprocal vectors of the layer's cell.", "The layer's other figures leave out spin–orbit coupling.", "The shortest contact between the crystal's layers is H–O.", "The layer was relaxed with about 14 Å of vacuum between its images, keeping its symmetry, and wasn't tested for distortions or unstable vibrations.", "The space group and the ground state are the bulk crystal's, as are the sizes of the errors in the later notes, though their warnings about the method hold for the layer too.", "The remaining notes are on the crystal's structure and ground state.", "The gap in r²SCAN+rVV10 is typically 20 to 30% too narrow, by our tests."], "caution": "Some of these results are doubtful; see the notes after them.", "structure": {"free_layer": {"layer_group_in_its_standard_setting": "p-1", "cell": {"a": 8.26, "b": 11.732, "gamma": 103.63}, "columns": ["element", "x", "y", "height_Å"], "atoms": [["Na", 0.5534, 0.8122, -1.561], ["Na", 0.6554, 0.3446, -0.488], ["Na", 0.0, 0.0, 0.0], ["Na", 0.3446, 0.6554, 0.488], ["Na", 0.4466, 0.1878, 1.561], ["H", 0.7848, 0.7443, -3.311], ["H", 0.1041, 0.0092, -2.379], ["H", 0.9284, 0.4001, -2.143], ["H", 0.8595, 0.7743, -1.914], ["H", 0.9269, 0.1709, -1.819], ["H", 0.2249, 0.9339, -1.79], ["H", 0.7842, 0.0592, -1.718], ["H", 0.5202, 0.0538, -1.616], ["H", 0.3941, 0.5345, -1.608], ["H", 0.5831, 0.5831, -1.359], ["H", 0.3297, 0.1454, -1.199], ["H", 0.3362, 0.2773, -0.979], ["H", 0.1644, 0.7835, -0.74], ["H", 0.317, 0.8722, -0.083], ["H", 0.5, 0.0, 0.0], ["H", 0.683, 0.1278, 0.083], ["H", 0.8356, 0.2165, 0.74], ["H", 0.6638, 0.7227, 0.979], ["H", 0.6703, 0.8546, 1.199], ["H", 0.4169, 0.4169, 1.359], ["H", 0.6059, 0.4654, 1.608], ["H", 0.4798, 0.9462, 1.616], ["H", 0.2159, 0.9408, 1.718], ["H", 0.7751, 0.0661, 1.79], ["H", 0.0731, 0.8291, 1.819], ["H", 0.1406, 0.2257, 1.914], ["H", 0.0716, 0.5999, 2.143], ["H", 0.8959, 0.9908, 2.379], ["H", 0.2152, 0.2557, 3.311], ["I", 0.0962, 0.3998, -0.119], ["I", 0.9038, 0.6002, 0.119], ["O", 0.798, 0.8039, -2.634], ["O", 0.9045, 0.0859, -1.863], ["O", 0.1966, 0.0101, -1.782], ["O", 0.9202, 0.3371, -1.501], ["O", 0.4776, 0.6077, -1.462], ["O", 0.2534, 0.3875, -1.331], ["O", 0.7635, 0.5363, -1.218], ["O", 0.5818, 0.0149, -1.023], ["O", 0.0936, 0.5574, -0.857], ["O", 0.2866, 0.8161, -0.827], ["O", 0.3964, 0.2153, -0.768], ["O", 0.9632, 0.7486, -0.55], ["O", 0.0368, 0.2514, 0.55], ["O", 0.6036, 0.7847, 0.768], ["O", 0.7134, 0.1839, 0.827], ["O", 0.9064, 0.4426, 0.857], ["O", 0.4182, 0.9851, 1.023], ["O", 0.2365, 0.4637, 1.218], ["O", 0.7466, 0.6125, 1.331], ["O", 0.5224, 0.3923, 1.462], ["O", 0.0798, 0.6629, 1.501], ["O", 0.8034, 0.9899, 1.782], ["O", 0.0955, 0.9141, 1.863], ["O", 0.202, 0.1961, 2.634]], "relaxed_in": "r²SCAN+rVV10"}, "bulk_crystal": {"cell": {"a": 8.915, "b": 8.98, "c": 8.599, "alpha": 122.31, "beta": 97.62, "gamma": 95.81}, "sites": [["Na", "1a", 0, 0, 0], ["Na", "2i", 0.1064, 0.6096, 0.8489], ["Na", "2i", 0.3761, 0.3617, 0.6279], ["H", "1c", 0, 0.5, 0], ["H", "2i", -0.0781, 0.6844, 0.6276], ["H", "2i", 0.0433, 0.8227, 0.2141], ["H", "2i", 0.1634, 0.1737, 0.6748], ["H", "2i", 0.0769, 0.8027, 0.646], ["H", "2i", 0.1595, 0.3569, 0.8569], ["H", "2i", 0.1792, 0.5763, 0.1767], ["H", "2i", 0.2038, 0.933, 0.2544], ["H", "2i", 0.2775, 0.3231, 0.2654], ["H", "2i", 0.2533, 0.0944, 0.9203], ["H", "2i", 0.3017, 0.5278, 0.4208], ["H", "2i", 0.3457, 0.0791, 0.0766], ["H", "2i", 0.3966, 0.7431, 0.8099], ["H", "2i", 0.4295, 0.7112, 0.9696], ["H", "2i", 0.4366, 0.7469, 0.2437], ["I", "2i", 0.4056, 0.9532, 0.616], ["O", "2i", 0.0278, 0.7447, 0.7003], ["O", "2i", 0.1445, 0.2941, 0.7169], ["O", "2i", 0.1142, 0.4708, 0.0634], ["O", "2i", 0.107, 0.8687, 0.1598], ["O", "2i", 0.2128, 0.981, 0.6527], ["O", "2i", 0.256, 0.1208, 0.0464], ["O", "2i", 0.2811, 0.4086, 0.4001], ["O", "2i", 0.3813, 0.0329, 0.437], ["O", "2i", 0.3578, 0.7199, 0.4112], ["O", "2i", 0.3667, 0.6562, 0.8423], ["O", "2i", 0.4799, 0.2178, 0.8027], ["O", "2i", 0.476, 0.914, 0.7935]], "relaxed_in": "r²SCAN+rVV10", "starting_structure": "a calculated one from the Materials Project"}}, "values": {"exfoliation_energy_meV_per_Å2": null, "exfoliation_energy_without_relaxing_the_layer_meV_per_Å2": 42.7, "layer_band_gap_eV": null, "layer_spacing_in_the_crystal_Å": 4.97, "shortest_contact_between_layers_Å": 1.74}, "ground_state": {"method": "r²SCAN+rVV10", "program": "dft", "energy_above_hull_meV_per_atom": 26, "magnetic_order": "none"}, "notes_on_the_results": {"notes": ["As the free layer relaxes it breaks or forms bonds (Na–O goes from 2.43 to 4.21 Å), so it's no longer the crystal's layer. The state of the free layer is in doubt, since its cell was still changing at our limit on its steps. So the relaxed layer's figures are unreliable, and none is given as a value. Its structure is given as its runs left it.", "The layer changes its shape when it's freed, with atoms moving by up to 2.4 Å.", "In the search for a better stacking of the layers, at least one stacking formed or broke a bond as its atoms relaxed, and is counted as it was before that.", "The layer's gap comes out indirect, with its valence top at k = (0, 0.5) and its conduction bottom at Γ, but by under 0.1 eV, too little for the method to settle.", "In HSE06, by the DFT code, at the same positions and without spin–orbit coupling, the layer's gap is 4.48 eV, direct or nearly so. The crystal's gap in HSE06 is 3.89 eV.", "In the DFT code's r²SCAN+rVV10, the layer's gap is 3.27 eV with spin–orbit coupling and 3.26 eV without.", "The remaining notes are on the crystal's structure and ground state.", "The crystal's relaxation moved far from the starting structure."]}, "run_times": {"this_property": ["r²SCAN+rVV10 single point, 21 runs (60 atoms): from 10 s to 17 s (both of those: 36 k-points) on 16 vCPUs, summing to 4.8 min.", "r²SCAN+rVV10 relaxation in a fixed cell, 17 runs (60 atoms): from 24 s (6 k-points, cell with vacuum, 9 steps) to 89 s (36 k-points, 24 steps) on 16 vCPUs (AMD EPYC), summing to 14 min.", "r²SCAN+rVV10 single point with band energies, 4 runs (60 atoms, 6 k-points, cell with vacuum): from 39 s (bands at 28 k-points) to 63 s (bands at 60 k-points) on 16 vCPUs (AMD EPYC), summing to 3.2 min.", "HSE06 single point with band energies, 2 runs (60 atoms): 32 s (3×3×3 k-mesh, bands at 1 k-point) and 41 s (4 k-points, bands at 2 k-points, cell with vacuum) on 32 vCPUs (AMD EPYC).", "r²SCAN+rVV10+SOC single point with band energies (60 atoms, 6 k-points, bands at 11 k-points, cell with vacuum): 82 s on 16 vCPUs (AMD EPYC).", "Together these used 7.0 vCPU-hours."]}}